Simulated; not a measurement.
{"formula": "Ba2BiSbO6", "space_group": "C2/m", "property": "point defect", "of": {"defect": "Co on Sb's site"}, "method": {"name": "HSE06 supercell at one k-point, with the atoms held where r²SCAN left them after a search in PBEsol, and corrected for its size", "program": "VASP 6.6.1, with our DFT code for the band gap and the permittivities, and pydefect 0.10.1 for the correction", "known_error": "Twelve levels of V to Ni in five semiconductors, none an oxide or halide, lay 0.2 eV too near the valence band on average and up to 0.75."}, "notes": ["Charges from +2 to −4 were calculated, in a supercell of 60 atoms whose images lie 10.5 Å apart. There, at one mean-value k-point, away from Γ, VASP relaxed 33 defect structures with PBEsol, and then, with r²SCAN, the best at each charge that the defect held. A relaxation stops, often at its first step in the second functional, once it is predicted to gain under 4 meV more in the first or 8 meV in the second, and that gain is counted. One that runs out of steps may have up to 50 meV left. The size correction (after Kumagai and Oba) uses a static permittivity of 28 to 32 by axis.", "Where Co has a partly filled d or f shell, its levels are less sure, since its structures and spins come from semilocal functionals, and a hybrid too can misplace such a shell.", "Only the nearest neighbours are listed, so longer bonds may be left out.", "In such a compound of Bi, HSE06's gap may be too wide as well as too narrow, and the levels' depths err with it.", "The remaining notes are on the crystal's structure and ground state.", "With spin–orbit coupling a gap in r²SCAN is usually too narrow, so it needn't be nearer the real one than the gap without."], "caution": "Some of these results are doubtful; see the notes after them.", "structure": {"cell": {"a": 10.465, "b": 6.041, "c": 6.094, "beta": 125.32}, "sites": [["Ba", "4i", 0.2489, 0, 0.7459], ["Bi", "2a", 0, 0, 0], ["Sb", "2d", 0, 0.5, 0.5], ["O", "4i", 0.2692, 0, 0.2141], ["O", "8j", 0.0294, 0.2666, 0.2999]], "relaxed_in": "r²SCAN", "starting_structure": "a measured one from the Crystallography Open Database"}, "values": {"host_band_gap_eV": 2.81, "stable_charges": null, "transition_levels": [{"charges": "0/-1", "above_valence_band_eV": 0.58, "below_conduction_band_eV": 2.23}, {"charges": "-1/-3", "above_valence_band_eV": null, "below_conduction_band_eV": null}]}, "ground_state": {"method": "r²SCAN", "program": "our DFT code", "energy_above_hull_meV_per_atom": 0, "magnetic_order": "none"}, "notes_on_the_results": {"notes": ["VASP then ran HSE06 on seven of the defect's structures and on the perfect cell, with the atoms held. Those are the states that were stable in r²SCAN or might become so, with any other spin that lay lowest in PBEsol but that neither of the two could hold, and the hybrid hasn't tested any other charge. The valence-band top is the perfect cell's highest level, moved by r²SCAN's step from its k-point to the true top, and the gap of 2.8 eV is HSE06's by our DFT code. These values leave out spin–orbit coupling, which narrows the ground state's gap by 0.26 eV.", "At a charge of −2 it was run only without spin, between two states that have spin. So a lower state there may have been missed, and the level that skips it isn't settled.", "As the Fermi level rises through the gap, the defect's charge seems to go from 0 to −1, then −3. (0/−1) lies 0.58 eV above the valence-band top and 2.23 eV below the conduction-band bottom. (−1/−3) isn't settled, and came out 0.82 eV above the valence-band top and 1.99 eV below the conduction-band bottom. It takes more than one electron at once, but there the charge −2 lies 0.05 eV higher, so near that a negative U isn't shown. No positive state was found to be stable in the gap (though the crossing (+1/0) lies only 0.40 eV inside the valence band).", "Counting from the valence-band top, the study from r²SCAN's energies, in the same gap, has (+2/0) at 0.17 eV; (0/−1) at 0.79 eV; (−1/−2) at 1.27 eV; (−2/−3) at 1.67 eV. Not all of that study's levels are settled.", "At a charge of −3, with three unpaired electrons and 90% of the atoms' spin on one Co, it has 6 O at 2.13 Å, where Sb had 6 O at 2.00 Å. At a charge of −1, with one unpaired electron and 68% of the atoms' spin on one Co, it has 6 O at 1.98 Å, where Sb had 6 O at 2.00 Å. At a charge of 0, with two unpaired electrons and 70% of the atoms' spin on one Co, it has 6 O at 1.85 to 2.05 Å, where Sb had 6 O at 2.00 Å.", "In HSE06 some of the charge is in a band at a charge of +2, so that state is left out.", "At a charge of +1, HSE06 leaves a force of 1.4 eV/Å, net of any in the perfect cell, on an atom of a localised state that misses being stable by 0.40 eV, so that state might gain up to some tenths of an eV by relaxing.", "These further numbers aren't settled. A state at a charge of +2 isn't counted, since some of the charge is in a band. If it is counted, then by HSE06's own states, at +2, +1, 0, −1, −2 and −3, (+2/0) lies 0.21 eV above the valence-band top. The energy of so spread a hole depends on the cell. At its one k-point, the perfect crystal's highest filled level lies 0.04 eV below the valence-band top, and the hole gains up to 0.14 eV by exchange with itself.", "In r²SCAN another spin lay about as low at a charge of −2. The hybrid may not have been run with that spin, so such a charge may be more stable than it seems here.", "The remaining notes are on the crystal's structure and ground state.", "Without spin–orbit coupling, a wide gap in r²SCAN of an oxide of Bi is typically within about 10% of the measured edge of absorption."]}, "run_times": {"this_property": ["Our DFT code, r²SCAN single point (10 atoms, 4×4×4 k-mesh): 8 s on 4 vCPUs (AMD EPYC).", "Our DFT code, HSE06 single point with band energies (10 atoms, 4×4×4 k-mesh, bands at 3 k-points): 40 s on 16 vCPUs (AMD EPYC).", "Our DFT code, r²SCAN single point with band energies (10 atoms, 5×5×5 k-mesh, bands at 4 k-points): 10 s on 4 vCPUs (AMD EPYC).", "Our DFT code, r²SCAN DFPT Γ-point phonons, permittivity and Born charges with their ground state (10 atoms, 4×4×4 k-mesh, further k-points of its own for the field's response): 22 s on 16 vCPUs (AMD EPYC).", "pydefect, finite-size charge corrections, 50 runs: 2 to 4 s each on 4 vCPUs, summing to 1.9 min.", "Its runs, timed or not, include those on the perfect crystal, and the semilocal search for the defect's structures."]}}